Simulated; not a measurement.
{"material": "amorphous Al₆₈Zr₂₀Y₁₂ oxide", "family": "amorphous high-κ oxides", "design": {"base": "Al", "second": "Y", "second_percent": 12, "third": "Zr", "third_percent": 20, "fourth": null, "fourth_percent": 0, "nitrogen": 0}, "nominal_atomic_percent": {"Al": 26.15, "O": 61.54, "Y": 4.62, "Zr": 7.69}, "method": "One cell of this glass, which learned potentials quenched from the melt and DFT then relaxed. One cell's values scatter about the glass's. Springs kept the hot anions from pairing. So fast a quench leaves more disorder than a real glass has, and the composition may really crystallise or unmix. VASP then calculated the cells in r²SCAN+rVV10 at one k-point, without spin. A cell counts as relaxed if no force is over 0.15 eV/Å. A learned potential proposes how the ions follow a strain or a field, and directions in which it slides are pinned. That can leave one cell's modulus a fifth too high. The moduli are Voigt's averages, an upper bound. Neighbours are counted within 1.32 times the cation's usual distance to its three nearest anions, and their means are over the cations. The mean bond length averages each kind of bond's median. The formation energy is from the elements' crystals and molecules, whose runs had their own cutoff and k-meshes, with no correction. The electrons' responses are plain r²SCAN's. The spectrum is of independent electrons on a finer mesh, with the empty bands raised by HSE06's shift. Tauc's line is fitted where α is 30,000 to 200,000 per cm, and no gap is given where it ends well below the cells' lowest transitions. The index is at 633 nm, from ε∞ in a finite field, with that spectrum's dispersion.", "check_against_measurements": {"summary": "Against measurements on dense films and bulk glasses of oxides and oxynitrides, this method's mean error, and its root-mean-square error in a change, were: density 1% low and 5% (45 cases); Young's modulus 18% low and 21% (29 cases); index 1% high and 3% (34 cases); dielectric constant κ 3% low and 37% (76 cases); Tauc gap 13% low and 23% (31 cases, and 1 with no value). Over amorphous materials of all sorts, they were 1% high and 2% for 50 bond lengths, and 1% high and 13% for 53 coordination numbers. No formation energy or thermal conductivity was compared.", "properties": {"density": {"bar": "met", "least_change_taken_as_resolved": "12%"}, "Young's modulus": {"bar": "missed, with an error in a change of 21% (23% among films), against a bar of 11% and 64% for predicting no change", "least_change_taken_as_resolved": "26%"}, "refractive index": {"bar": "missed, with an error in a change of 4.1% among films, against a bar of 3.5% and 19% for predicting no change", "least_change_taken_as_resolved": "7%"}, "dielectric constant κ": {"bar": "missed, with an error in a change of 37% (45% among films), against a bar of 15% and 90% for predicting no change", "least_change_taken_as_resolved": "57%"}, "Tauc gap": {"bar": "missed, with an error in a change of 23%, against a bar of 9% and 39% for predicting no change", "least_change_taken_as_resolved": "26%"}, "mean bond length": {"bar": "missed, with an error in a change of 2.7% among films, against a bar of 2% and 22% for predicting no change", "least_change_taken_as_resolved": "4%"}, "mean coordination number": {"bar": "missed, with an error in a change of 13% (15% among films), against a bar of 10% and 69% for predicting no change", "least_change_taken_as_resolved": "17%"}}}, "atoms_in_the_cell": {"Al": 26, "O": 61, "Y": 4, "Zr": 8}, "density_g_per_cm3": 4.047, "youngs_modulus_gpa": 147.598, "mean_coordination": 5.105, "mean_bond_length_angstrom": 1.962, "formation_energy_ev_per_atom": -3.384, "bulk_modulus_gpa": 113.552, "shear_modulus_gpa": 57.504, "failures": [], "structure_from_the_learned_potential": {"cubic_cell_side_angstrom": 10.414, "positions_angstrom": {"Al": [[3.212, 9.898, 3.993], [3.38, 10.165, 6.912], [1.453, 8.03, 6.241], [7.514, 4.914, 2.218], [0.42, 0.542, 6.817], [4.017, 3.375, 8.087], [0.661, 5.824, 7.431], [4.163, 6.855, 5.386], [1.329, 2.258, 4.095], [1.394, 5.277, 4.486], [5.246, 6.439, 0.796], [5.784, 8.776, 3.068], [6.531, 2.684, 4.462], [6.427, 1.788, 7.467], [1.131, 7.149, 9.924], [1.82, 3.072, 6.819], [2.864, 7.195, 3.046], [9.037, 4.02, 4.589], [9.015, 0.722, 9.29], [6.83, 0.335, 1.02], [3.779, 6.54, 8.392], [6.083, 10.268, 5.389], [7.848, 7.849, 1.417], [9.41, 8.33, 7.717], [3.962, 3.714, 4.894], [9.059, 3.216, 7.773]], "O": [[1.096, 1.864, 5.771], [8.569, 4.079, 0.935], [2.371, 9.366, 5.596], [9.521, 8.362, 1.068], [7.404, 9.593, 2.21], [6.978, 1.014, 4.404], [3.558, 3.492, 1.13], [10.262, 2.989, 3.431], [8.583, 9.544, 8.728], [0.109, 0.616, 0.144], [7.688, 6.988, 10.215], [2.194, 6.963, 7.518], [2.441, 1.082, 3.387], [4.919, 7.174, 6.939], [7.708, 5.347, 5.169], [10.371, 7.026, 6.222], [4.369, 0.116, 5.398], [4.738, 5.235, 5.147], [9.697, 8.513, 3.81], [0.477, 9.217, 7.285], [2.505, 6.009, 9.707], [5.222, 2.285, 8.677], [1.722, 8.652, 0.119], [6.113, 4.938, 1.129], [5.872, 1.765, 1.365], [9.968, 0.595, 2.662], [4.629, 4.953, 8.27], [7.868, 1.983, 8.461], [6.258, 3.018, 6.193], [6.045, 9.881, 10.182], [2.171, 0.765, 7.749], [0.936, 3.079, 0.641], [6.835, 8.86, 4.588], [8.181, 1.364, 0.424], [4.591, 10.095, 2.679], [7.675, 3.567, 3.401], [2.152, 8.813, 2.875], [0.32, 5.884, 0.512], [7.951, 7.535, 6.957], [9.428, 0.246, 5.757], [1.725, 5.823, 2.787], [4.896, 7.232, 9.648], [3.558, 2.979, 6.428], [1.353, 4.673, 6.261], [8.033, 6.523, 2.685], [4.086, 9.364, 8.284], [9.017, 3.186, 6.072], [2.39, 6.798, 4.93], [10.228, 7.045, 8.732], [10.165, 4.542, 8.317], [2.308, 3.255, 8.574], [4.911, 2.776, 3.775], [4.397, 7.886, 3.956], [10.246, 1.663, 8.223], [3.67, 6.527, 1.578], [10.052, 5.427, 4.294], [5.985, 7.749, 1.664], [3.054, 0.821, 0.437], [2.357, 3.729, 4.123], [6.413, 0.103, 7.057], [7.676, 4.488, 8.598]], "Y": [[3.948, 9.202, 0.074], [6.383, 8.68, 8.382], [6.44, 5.344, 6.869], [6.601, 3.167, 10.201]], "Zr": [[1.689, 1.579, 9.619], [9.755, 2.344, 1.532], [8.775, 6.983, 4.827], [8.7, 10.217, 4.06], [9.024, 5.584, 9.836], [0.518, 9.418, 1.68], [2.169, 4.944, 1.026], [4.017, 1.833, 2.093]]}}, "structure_relaxed_by_dft": {"cubic_cell_side_angstrom": 10.427, "positions_angstrom": {"Al": [[3.205, 9.922, 4.007], [3.384, 10.198, 6.913], [1.44, 8.051, 6.284], [7.518, 4.917, 2.224], [0.418, 0.561, 6.824], [4.037, 3.352, 8.085], [0.579, 5.809, 7.414], [4.162, 6.859, 5.387], [1.318, 2.26, 4.111], [1.381, 5.308, 4.51], [5.237, 6.451, 0.817], [5.774, 8.792, 3.074], [6.53, 2.675, 4.462], [6.451, 1.769, 7.477], [1.28, 7.105, 9.7], [1.82, 3.106, 6.838], [2.848, 7.234, 3.055], [9.034, 4.015, 4.591], [9.028, 0.728, 9.3], [6.848, 0.342, 1.021], [3.832, 6.489, 8.429], [6.099, 10.28, 5.382], [7.852, 7.863, 1.438], [9.397, 8.342, 7.721], [3.949, 3.721, 4.879], [9.056, 3.231, 7.797]], "O": [[1.116, 1.887, 5.796], [8.585, 4.102, 0.953], [2.358, 9.39, 5.618], [9.523, 8.396, 1.12], [7.404, 9.609, 2.216], [6.994, 1.007, 4.385], [3.542, 3.474, 1.113], [10.244, 2.965, 3.46], [8.583, 9.563, 8.731], [0.104, 0.602, 0.089], [7.709, 7.01, 10.242], [2.108, 7.002, 7.7], [2.449, 1.097, 3.418], [4.873, 7.144, 6.966], [7.676, 5.333, 5.144], [10.375, 7.034, 6.232], [4.378, 0.118, 5.407], [4.724, 5.242, 5.133], [9.675, 8.508, 3.892], [0.442, 9.242, 7.282], [2.646, 5.919, 9.742], [5.231, 2.251, 8.681], [1.761, 8.602, 0.021], [6.107, 4.947, 1.143], [5.865, 1.763, 1.348], [10.034, 0.569, 2.628], [4.698, 4.913, 8.289], [7.878, 1.988, 8.483], [6.275, 2.998, 6.201], [6.069, 9.889, 10.198], [2.168, 0.753, 7.778], [0.925, 3.073, 0.664], [6.815, 8.857, 4.588], [8.197, 1.37, 0.433], [4.589, 10.117, 2.697], [7.677, 3.554, 3.398], [2.151, 8.854, 2.859], [0.415, 5.916, 0.413], [7.944, 7.537, 6.955], [9.461, 0.302, 5.727], [1.696, 5.882, 2.827], [4.918, 7.247, 9.669], [3.555, 3.0, 6.424], [1.364, 4.705, 6.277], [8.055, 6.521, 2.687], [4.127, 9.402, 8.269], [9.035, 3.224, 6.097], [2.376, 6.826, 5.01], [10.187, 7.047, 8.721], [10.193, 4.525, 8.351], [2.327, 3.265, 8.577], [4.911, 2.78, 3.774], [4.368, 7.908, 3.967], [10.258, 1.684, 8.232], [3.669, 6.532, 1.615], [10.051, 5.42, 4.323], [5.994, 7.742, 1.695], [3.003, 0.79, 0.465], [2.333, 3.75, 4.122], [6.456, 0.092, 7.047], [7.712, 4.499, 8.612]], "Y": [[3.963, 9.243, 0.027], [6.401, 8.691, 8.394], [6.465, 5.332, 6.873], [6.584, 3.196, 10.209]], "Zr": [[1.685, 1.611, 9.634], [9.755, 2.348, 1.549], [8.755, 6.983, 4.839], [8.744, 10.236, 4.032], [9.061, 5.614, 9.876], [0.577, 9.428, 1.55], [2.177, 4.975, 1.064], [4.011, 1.826, 2.092]]}}, "run_times": ["melt and quench on the learned potential PET-MAD-S 1.6 (with VASP's single points, to correct its pressure), 6 runs (96 to 99 atoms): 5,941 to 7,330 s each on 4 vCPUs (AMD EPYC).", "r²SCAN+rVV10 relaxation in VASP, 6 runs (96 to 99 atoms): 213 to 531 s each on 16 vCPUs (AMD EPYC).", "r²SCAN response to a field in VASP, 4 runs (96 to 99 atoms): 1,618 to 2,201 s each on 16 vCPUs (AMD EPYC, Intel Xeon).", "r²SCAN+rVV10 force constants in VASP, 4 runs (96 to 99 atoms): 343 to 778 s each on 16 vCPUs (AMD EPYC, Intel Xeon).", "r²SCAN+rVV10 elastic constants in VASP, 6 runs (96 to 99 atoms): 865 to 1,235 s each on 16 vCPUs (AMD EPYC).", "HSE06 levels in VASP, 4 runs (96 to 99 atoms): 159 to 292 s each on 16 vCPUs (AMD EPYC, Intel Xeon).", "r²SCAN optical spectrum in VASP, 4 runs (96 to 99 atoms): 458 to 1,223 s each on 16 vCPUs (AMD EPYC, Intel Xeon)."]}